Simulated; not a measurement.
{"formula": "Ca7NbSi4O17F", "space_group": "Pc", "property": "point defect", "of": {"defect": "La on Ca's site", "site": ["Ca", "2a", 0.5132, 0.1294, 0.9783]}, "method": {"name": "r²SCAN supercell at one k-point, searched from several starting structures in PBEsol, corrected for its size, and set against HSE06's band edges", "program": "VASP 6.6.1, with our DFT code for the band edges and the permittivity, and pydefect 0.10.1 for the correction"}, "notes": ["Only the nearest neighbours are listed, so longer bonds may be left out.", "The remaining notes are on the crystal's structure and ground state.", "In a wide-gap oxide of Ti, V, Nb, Ta, Mo or W, the gap in r²SCAN is typically 0 to 15% below the measured edge of absorption, by our tests."], "caution": "Some of these results are doubtful; see the notes after them.", "values": {"stable_charges": null, "transition_levels": null, "formation_energy_with_fermi_level_at_valence_band_top_eV": null, "formation_energy_with_fermi_level_in_mid_gap_eV": null}, "structure": {"cell": {"a": 7.382, "b": 10.436, "c": 10.824, "beta": 109.7}, "sites": [["Ca", "2a", 0, 0.1197, 0], ["Ca", "2a", 0.1358, 0.3345, 0.7345], ["Ca", "2a", 0.2054, 0.1479, 0.3773], ["Ca", "2a", 0.3299, 0.3643, 0.152], ["Ca", "2a", 0.5132, 0.1294, 0.9783], ["Ca", "2a", 0.647, 0.3466, 0.7478], ["Ca", "2a", 0.7135, 0.1677, 0.3908], ["Nb", "2a", 0.8258, 0.3603, 0.1271], ["Si", "2a", 0.0321, 0.4321, 0.4495], ["Si", "2a", 0.3347, 0.0535, 0.6924], ["Si", "2a", 0.4492, 0.4458, 0.4323], ["Si", "2a", 0.8959, 0.0581, 0.7018], ["O", "2a", 0.0158, 0.2805, 0.4687], ["O", "2a", 0.0565, 0.2629, 0.1862], ["O", "2a", 0.1131, 0.0306, 0.6942], ["O", "2a", 0.2602, 0.4733, 0.4776], ["O", "2a", 0.3155, 0.002, 0.5481], ["O", "2a", 0.3912, 0.2021, 0.727], ["O", "2a", 0.4181, 0.4694, 0.8011], ["O", "2a", 0.4561, 0.0348, 0.3138], ["O", "2a", 0.4541, 0.2974, 0.3941], ["O", "2a", 0.6244, 0.4877, 0.5627], ["O", "2a", 0.6418, 0.271, 0.1788], ["O", "2a", 0.7518, 0.2797, 0.9635], ["O", "2a", 0.7622, 0.0058, 0.5608], ["O", "2a", 0.8745, 0.2091, 0.7253], ["O", "2a", 0.9067, 0.4871, 0.3052], ["O", "2a", 0.9031, 0.0236, 0.3302], ["O", "2a", 1.0053, 0.4953, 0.0756], ["F", "2a", 0.233, 0.2528, 0.9564]], "relaxed_in": "r²SCAN", "starting_structure": "a measured one from the Crystallography Open Database"}, "ground_state": {"method": "r²SCAN", "program": "our DFT code", "energy_above_hull_meV_per_atom": 0, "magnetic_order": "none"}, "notes_on_the_results": {"notes": ["Charges from +1 to −1 were calculated, in a supercell of 120 atoms whose images lie 10.9 Å apart. There, at one mean-value k-point, away from Γ, VASP relaxed twelve defect structures with PBEsol, and then, with r²SCAN, the best at each charge that the defect held. A relaxation stops, often at its first step in the second functional, once it is predicted to gain under 4 meV more in the first or 8 meV in the second, and that gain is counted. One that runs out of steps may have up to 50 meV left. The size correction (after Kumagai and Oba) uses a static permittivity of 9.5 to 13.3 by axis. Of three sites it is on the one that is lowest at a charge of +1, by 0.03 and 0.06 eV in PBEsol. Its other charges were started only there, and on another site its levels may differ. Of the seven sites that Ca has, only three were calculated.", "The band edges are HSE06's, by our DFT code, 5.6 eV apart. Aligned by the mean electrostatic potential, HSE06's valence-band top lies 0.78 eV below r²SCAN's, and its conduction-band bottom 0.45 eV above r²SCAN's, whose gap is 4.36 eV with the supercell's settings. Unless it is said below, a deep level stays put while those edges move, so its depth changes by that edge's shift.", "The defect's levels aren't settled, since at a charge of −1 a run didn't finish or didn't settle.", "The study goes on without counting those runs of the defect, so none of the numbers below is settled. That leaves no calculated state at a charge of −1, though one there may be stable. It may lie far lower, so any formation energy below may be far too high, and any charge beyond those that were calculated is a guess. As the Fermi level rises through the gap, the defect's charge goes from +1 to 0. (+1/0) lies 4.35 eV above the valence-band top and 1.24 eV below the conduction-band bottom. A missing state could only deepen the donor level.", "At a charge of +1, it has 6 O at 2.32 to 2.56 Å and 1 F at 2.45 Å, where Ca had 6 O at 2.25 to 2.67 Å and 1 F at 2.38 Å. At a charge of 0, with one unpaired electron and 92% of the atoms' spin on one Nb, it has 6 O at 2.31 to 2.61 Å and 1 F at 2.49 Å, where Ca had 6 O at 2.25 to 2.67 Å and 1 F at 2.38 Å.", "Formation energy, not settled: −0.63 eV with the Fermi level in mid-gap (−3.42 eV at the valence-band top and 0.92 eV at the conduction-band bottom), under the conditions of growth that favour the defect most, with chemical potentials, counted from the elements at 0 K, of −3.68 eV for La and −2.79 eV for Ca, in equilibrium with solid CaSiO₃ from the Materials Project, solid Ca₄Si₂O₇F₂ from the Materials Project, solid Nb₅Si₃ from the Materials Project, solid CaNb₂O₄ from the Materials Project and solid CaLa₄Si₃O₁₃ from the Materials Project. Where the energy is below zero, the defect would form until it had moved the Fermi level.", "At a charge of 0 the defect can capture a hole from the valence-band top, which frees 4.35 eV. Its luminescence isn't settled, since its levels aren't, so these numbers are only for information. The atoms then move, by 1.8 amu^½ Å in mass-weighted distance, and give 1.11 eV to phonons, so the emission peaks at 3.24 eV. Of that relaxation, 0.36 eV is the correction for the cell's size, mostly for the ions' polarisation beyond it. The motion and its forces are only those within the cell. By the forces that set off that motion, the phonons' mean energy is 78 meV, and so the Huang–Rhys factor is 14. That makes the band 0.69 eV wide at half its height in the cold, and 0.73 eV at 300 K. The two states' parabolas cross 2.4 eV up, which is the classical barrier to capture without light. Any error in HSE06's gap passes into these energies.", "At a charge of −1 at least one starting structure didn't settle, or rearranged the whole cell, and is left out. Where La has a partly filled d or f shell, its levels are less sure, since r²SCAN misplaces such a shell."], "on_the_method": {"known_error": "Twenty donors' levels were 0.15 eV from measured ones on average, but the seven deeper than 0.1 eV were 0.4 off and the worst 1.4; formation energies were 0.5 eV off for Schottky and Frenkel pairs, nearly all in halides, and a like calculation of neutral oxygen vacancies was 0.8 eV off."}}, "run_times": {"this_property": ["Our DFT code, r²SCAN single point (60 atoms, 20 k-points): 20 s on 16 vCPUs (AMD EPYC).", "Our DFT code, HSE06 single point with band energies (60 atoms, 6 k-points, bands at 3 k-points): 11 min on 16 vCPUs (AMD EPYC).", "Our DFT code, r²SCAN single point with band energies (60 atoms, 36 k-points, bands at 4 k-points): 36 s on 16 vCPUs (AMD EPYC).", "Our DFT code, r²SCAN DFPT Γ-point phonons, permittivity and Born charges with their ground state (60 atoms, 20 k-points, further k-points of its own for the field's response): 9.6 min on 16 vCPUs (AMD EPYC).", "pydefect, finite-size charge corrections, 9 runs: 2 to 3 s each on 4 vCPUs, summing to 21 s.", "Its runs, timed or not, include those on the perfect crystal, and any on an element, but not those behind its hull of competing phases."]}}